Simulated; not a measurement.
{"formula": "FeGa2Al6", "space_group": "P-62m", "property": "plasma frequency and Fermi velocity", "method": {"name": "r²SCAN", "program": "The DFT code and BoltzTraP2 26.3.1", "known_error": "In our tests on 28 metals, its plasma frequencies missed the measured ones by 13% in the median and were mostly too high, most of all in the magnets Fe and FeSn, at 1.7 and 2.6 times the measured."}, "notes": ["BoltzTraP2 interpolated the bands from 360 irreducible k-points. The sums over the Fermi surface are at 300 K, without spin–orbit coupling, averaged over magnetic domains. The plasma frequency is Drude's, unscreened. All electrons are taken to have one mean free path λ, which isn't calculated. Correlations that make electrons heavier are left out.", "These are the figures of the magnetic order that is given, and can change much with that order.", "The remaining notes are on the crystal's structure and ground state.", "r²SCAN puts the magnetic metals Cr, Fe and Co too low in energy beside many of their compounds, so one that has been made can seem unstable, most of all where that element is among its competing phases.", "r²SCAN can give a metal moments that are too large, or that the real one lacks, and can choose the wrong order."], "values": {"plasma_frequency_eV": 4.85, "rms_fermi_velocity_1e5_m_per_s": 7.84, "resistivity_times_mean_free_path_1e-16_ohm_m2": 17.4, "lowest_plasma_frequency_eV": 2.91, "highest_plasma_frequency_eV": 7.32, "resistivity_times_mean_free_path_along_best_axis_1e-16_ohm_m2": 8.1, "resistivity_times_mean_free_path_along_worst_axis_1e-16_ohm_m2": 41.3}, "structure": {"cell": {"a": 6.999, "c": 3.274}, "sites": [["Fe", "1a", 0, 0, 0], ["Ga", "2d", "1/3", "2/3", 0.5], ["Al", "3f", 0.362, 0, 0], ["Al", "3g", 0.7439, 0, 0.5]], "relaxed_in": "r²SCAN", "starting_structure": "a calculated one from the Alexandria database"}, "ground_state": {"method": "r²SCAN", "program": "dft", "energy_above_hull_meV_per_atom": 57, "magnetic_order": "antiferromagnetic"}, "notes_on_the_results": {"notes": ["The plasma frequency is 2.91 eV in the ab plane and 7.32 along c, with a root mean square of 4.85.", "The resistivity times λ is 41.3 × 10⁻¹⁶ Ω m² in the ab plane and 8.10 along c, with a harmonic mean of 17.4."]}, "run_times": {"this_property": ["r²SCAN single point with band energies, 5 runs (18 atoms, 330 k-points, spin-polarised): from 20 s (bands at 60 k-points) to 49 s (bands at 320 k-points) on 16 vCPUs (AMD EPYC), summing to 3.4 min.", "BoltzTraP2, band interpolation and Boltzmann transport, 3 runs (18 atoms, 22 bands): from 10 s (60 irreducible k-points) to 14 s (360 irreducible k-points) on 4 vCPUs (AMD EPYC), summing to 36 s.", "Together these used 56 vCPU-minutes."]}}